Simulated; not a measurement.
{"property": "adsorption energy beyond DFT", "adsorbate": "ZrCl4", "adsorbate_name": "zirconium tetrachloride", "adsorbate_formula": "Cl4Zr", "surface": "amorphous SiO₂ with 4.1 OH per nm²", "series": ["Adsorption of compounds of Zr on amorphous SiO₂ with 4.1 OH per nm², changing the ligands", "Adsorption of the compounds MCl4 on amorphous SiO₂ with 4.1 OH per nm², changing the central atom M", "Adsorption of ZrCl4 on hydroxylated amorphous oxides, changing the oxide", "Adsorption of ZrCl4 on hydroxylated SiO₂, changing its form and face", "Adsorption of ZrCl4 on the metals, nitrides and oxides that meet in selective deposition, changing the surface", "Adsorption of ZrCl4 on amorphous SiO₂, changing how the surface is ended"], "definition": "The energy of the slab with one adsorbate, less those of the relaxed clean slab and the free adsorbate, so that a negative one means binding. It has no zero-point, thermal or spin–orbit term.", "slab": "The slab was cut from a glass that the learned potential PET-MAD-S 1.6 quenched from the melt, and that r²SCAN+rVV10 relaxed to zero stress. Its lower part is held, and the cut bonds there are capped with H or OH. That potential chose which silanols to condense, and annealed the top, and r²SCAN+rVV10 then chose among several forms. Its cell has 60 O, 29 Si and 12 H, and one adsorbate on one side, which is 0.69 per nm².", "structures": "A value beyond DFT is from single points on r²SCAN+rVV10's lattice and structures, and not at its own minimum. The structure with the adsorbate is the lowest found in which it stays whole, from poses that learned potentials proposed. Its Zr is bonded to 2 O of the surface. It accepts 1 hydrogen bond.", "methods": {"RPA": "Exact exchange and the RPA's correlation on PBEsol's orbitals, with PAW, cutoffs of 570 eV for the orbitals and 200 eV for the response, and the DFT code's own corrections for that cutoff and for the mesh. It takes the whole slab, without spin, in a cell 24 Å high, with the Γ point, and the free adsorbate in a box. rSE adds renormalised single excitations.", "CCSD(T)-corrected": "The slab's value in RPA+rSE, plus CCSD(T)'s less RPA+rSE's on the slab's atoms that lie round the adsorbate, which are cut alike from the clean slab. With H on their 10 cut bonds they make a cluster of 3 separate pieces, H6O5Si2, H4O3Si and H4O2Si. CCSD(T) is MP2, extrapolated from triple- and quadruple-zeta sets with half of the counterpoise correction, plus its difference from MP2 in the smaller set, with frozen cores, frozen natural orbitals and a tolerance of 1 meV. The sets are correlation-consistent, with diffuse functions on Cl and O, and core–valence ones on Zr, with a pseudopotential past Ni. The cluster's RPA is extrapolated like its MP2, and its functionals take the larger set.", "the functionals": "Plane-wave PAW DFT, with a dipole correction and Gaussian smearing of 0.01 eV, extrapolated to none. r²SCAN+rVV10 relaxed the slabs at a cutoff of 570 eV with the Γ point. rev-vdW-DF2, RPBE-D3, HSE06-D3 and ωB97M-V are self-consistent single points on those structures, at 510 eV (570 for ωB97M-V). D3 is the dftd3 library's, with zero damping for RPBE and Becke–Johnson damping for HSE06. The free adsorbate is in a box, at Γ. The DFT code's cutoffs are the middle of a smooth edge, and its single points have its search for lower electronic states. The slab's runs have no spin, and that with the adsorbate was tested for a magnetic state."}, "known_errors": {"beyond DFT": "This sort of face and adsorbate is unchecked against measurements. Against 14 measured energies of small molecules on hydroxylated silica, CCSD(T)-corrected erred by 0.43 eV (79%) on average, nearly all by binding too strongly, which missed our marks; r²SCAN+rVV10 erred by 0.51 eV (95%) in the same cases. All but one set a powder against the best site of one patch of glass, which is a hollow or a strained Si. In tests of convergence alone, a finer mesh or a higher response cutoff moved the RPA by 0.01 eV (1%) on average. A larger cluster moved the corrected value by 0.01 eV (1%). It also keeps the difference between RPA+rSE in plane waves and in Gaussians, which was 0.02 eV (2%) on average and 0.09 eV at most.", "the functionals": "Against 14 measured energies of small molecules on hydroxylated silica, r²SCAN+rVV10 failed our check. It missed them by 0.51 eV on average (95% of their mean), mostly binding too strongly, and changes between like cases by 0.30 eV (326%). The other methods' errors in the energies were 83% in rev-vdW-DF2, 78% in RPBE-D3, 101% in HSE06-D3 and 93% in ωB97M-V. All but one of those cases set a powder against the best site of a small patch of glass, which has deep hollows and strained Si. They leave out additions across a Si–O bond, by a rule made after the first results. On quartz, the one crystal, r²SCAN+rVV10's error was 5%. None of those adsorbates had Cl or Zr. In 76 adsorptions of molecules on silicon and, less often, its oxide and nitride, mostly weak ones, the mean differences from our values corrected to CCSD(T) were 8% (0.05 eV) for r²SCAN+rVV10, 10% for rev-vdW-DF2, 12% for ωB97M-V, 15% for RPBE-D3 and 17% for HSE06-D3. In 70 random cases, two searches that were at least as thorough as this one differed by over 0.05 eV in five (by up to 1.2 eV, or about 50%), and in a sixth only one of them found a minimum with the molecule whole. So a lower structure is missed in a few per cent or more. In 25 cases, 1.3 to 2 times the area moved the energy by 0.02 eV on average (1%), and 0.19 at most. In 27 cases on nine crystalline faces, a slab half as thick again moved it by 0.01 eV on average (1%) and 0.08 at most, but on rutile TiO₂(110) the thickness moved it by up to 0.3 eV (12%). "}, "notes": ["This is one patch of 1.5 nm² of one glass, whose sites differ from each other and from other patches'. It has strained small rings, and hollows about 5 Å deep.", "The energies here count from a higher, metastable form."], "doubts": ["Some of these results are doubtful; see the notes after them."], "adsorption_energy_eV": {"CCSD(T)-corrected": -1.22, "RPA+rSE": -1.31, "RPA": -1.05, "r²SCAN+rVV10": -1.28, "rev-vdW-DF2": -1.0, "RPBE-D3": -0.88, "HSE06-D3": -1.34, "ωB97M-V": -1.4}, "agreement": "All the methods agree on the sign.", "by_how_much_each_binds_more_than_that_CCSD(T)_value_percent": {"RPA+rSE": 7, "RPA": -14, "r²SCAN+rVV10": 5, "rev-vdW-DF2": -18, "RPBE-D3": -28, "HSE06-D3": 10, "ωB97M-V": 15}, "parts_of_RPA+rSE_eV": {"without_correlation": 0.12, "RPA_correlation": -1.17, "single_excitations": -0.26}, "the_cluster": {"adsorption_energy_on_it_alone_eV": {"r²SCAN+rVV10": -1.2, "ωB97M-V": -1.24, "Hartree–Fock": -0.25, "MP2": -1.18, "RPA": -0.93, "RPA+rSE": -1.23, "CCSD(T)": -1.13}, "the_slab's_CCSD(T)_value_with_r²SCAN+rVV10_in_place_of_RPA+rSE_eV": -1.22, "whole_counterpoise_correction_of_extrapolated_MP2_eV": 0.037, "largest_T1_diagnostic": 0.017, "structure": {"about": "In Å, with z along the outward normal. The cluster's last 10 H are its caps.", "adsorbate": ["Zr 0.00 0.00 0.00", "Cl -0.96 1.54 1.47", "Cl 2.22 1.00 -0.12", "Cl 0.71 -1.85 1.30", "Cl -2.04 -1.06 -0.76"], "cluster": ["O -1.36 2.28 -4.12", "O 3.13 2.10 -3.04", "Si -3.92 1.13 -2.90", "Si -1.43 2.37 -2.48", "O 2.60 -2.91 -1.77", "Si 2.85 3.59 -2.43", "Si 1.07 -2.75 -2.19", "O -4.99 0.32 -2.00", "O -2.79 1.74 -1.94", "O -1.27 3.86 -1.94", "O -0.23 1.40 -1.85", "H 0.66 1.81 -1.92", "O 3.73 3.88 -1.11", "H 3.61 3.29 -0.36", "O 0.70 -1.14 -1.97", "H 0.01 -0.83 -2.59", "O 0.10 -3.67 -1.27", "H -0.15 -3.27 -0.42", "H -0.63 2.34 -4.74", "H 3.75 1.72 -3.67", "H -3.25 0.23 -3.88", "H -4.49 2.32 -3.58", "H 3.55 -2.89 -1.88", "H 3.20 4.67 -3.38", "H 1.39 3.72 -2.19", "H 0.81 -3.08 -3.61", "H -5.66 -0.29 -2.31", "H -0.50 4.44 -2.01"]}}, "notes_on_the_results": {"doubts": ["An atom of the slab more than 5 Å from the adsorbate moved by 1.0 Å, so the value may depend on the size of the cell."]}, "run_times": ["r²SCAN+rVV10 and ωB97M-V on capped clusters or the free adsorbate, in a quadruple-zeta basis, in the DFT code (33 atoms): 13 s on one H200.", "r²SCAN+rVV10 and ωB97M-V on capped clusters or the free adsorbate, in a quadruple-zeta basis, in the DFT code (5 atoms): 5 s on 16 vCPUs (AMD EPYC).", "MP2 on capped clusters or the adsorbate, in triple- and quadruple-zeta bases, in the DFT code (33 atoms): 79 s on one H200.", "MP2 on capped clusters or the adsorbate, in triple- and quadruple-zeta bases, in the DFT code (5 atoms): 9 s on 16 vCPUs (AMD EPYC).", "the RPA on PBEsol's orbitals, for capped clusters or the adsorbate, in triple- and quadruple-zeta bases, in the DFT code (33 atoms): 71 s on one H200.", "the RPA on PBEsol's orbitals, for capped clusters or the adsorbate, in triple- and quadruple-zeta bases, in the DFT code (5 atoms): 9 s on 16 vCPUs (AMD EPYC).", "CCSD(T) on capped clusters or the free adsorbate, in a triple-zeta basis, in the DFT code (33 atoms): 28 s on one H200.", "CCSD(T) on capped clusters or the free adsorbate, in a triple-zeta basis, in the DFT code (5 atoms): 12 s on 16 vCPUs (AMD EPYC).", "the RPA on PBEsol's orbitals, in the DFT code, 2 runs (101 to 106 atoms): 87 to 91 s each on one H200.", "the RPA on PBEsol's orbitals, for the free adsorbate, in the DFT code (5 atoms): 24 s on one H200."]}